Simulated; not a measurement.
{"formula": "Fe9ZnSi2", "space_group": "I4/mmm", "property": "electric field gradients and quadrupole couplings", "method": {"name": "r²SCAN", "program": "dft", "known_error": "In our tests on 74 crystals, none a known magnet or with a U, 83 quadrupole couplings lay typically 10% from the measured ones, but small ones can be far off, and in four salts with nearly degenerate d orbitals Fe's Mössbauer splittings were mostly 1.6 to 3 times too large."}, "notes": ["The gradients are for atoms at rest. Vzz is the tensor's principal value of largest size. A coupling is the size of eQVzz/h, for the isotope's tabulated quadrupole moment Q (Stone, IAEA, INDC(NDS)-0833, 2021). A site's number counts its element's sites in the structure's order.", "The gradients are those of the magnetic state, whose order, uneven filling of the orbitals or slight distortion can give a site a gradient or an asymmetry that the structure's symmetry forbids. Where it makes a site's atoms differ, the largest is given. An NQR line leaves out the hyperfine field of that order, which would split it.", "The remaining notes are on the crystal's structure and ground state.", "r²SCAN puts the magnetic metals Cr, Fe and Co too low in energy beside many of their compounds, so one that has been made can seem unstable, most of all where that element is among its competing phases.", "r²SCAN can give a metal moments that are too large, or that the real one lacks, and can choose the wrong order."], "caution": "Some of these results are doubtful; see the notes after them.", "values": {"sites": {"Fe1": {"Vzz_1e21_V_per_m2": 0.03}, "Fe2": {"Vzz_1e21_V_per_m2": 0.23, "asymmetry": 0.0}, "Fe3": {"Vzz_1e21_V_per_m2": -2.02, "asymmetry": 0.0}, "Fe4": {"Vzz_1e21_V_per_m2": 1.52, "asymmetry": 0.35}, "Zn": {"Vzz_1e21_V_per_m2": 0.48, "asymmetry": 0.0, "Vzz_axis": "along c", "isotope": "67Zn", "quadrupole_coupling_size_MHz": 1.41, "highest_NQR_line_MHz": 0.422}, "Si": {"Vzz_1e21_V_per_m2": 0.02}}}, "structure": {"cell": {"a": 3.828, "c": 18.911}, "sites": [["Fe", "2a", 0, 0, 0], ["Fe", "4d", 0, 0.5, 0.25], ["Fe", "4e", 0, 0, 0.329], ["Fe", "8g", 0, 0.5, 0.0871], ["Zn", "2b", 0, 0, 0.5], ["Si", "4e", 0, 0, 0.1703]], "relaxed_in": "r²SCAN", "starting_structure": "a calculated one, made by putting other elements into a structure from the Materials Project or the Crystallography Open Database and relaxing it with the learned potential PET-OMat"}, "ground_state": {"method": "r²SCAN", "program": "dft", "energy_above_hull_meV_per_atom": 36, "magnetic_order": "ferromagnetic"}, "notes_on_the_results": {"notes": ["At Fe1, Fe2, Fe3, Fe4 and Si, a coarser mesh of k-points may change the gradient by up to a quarter, or by 0.04 × 10²¹ V/m² where it is small.", "At Fe1 the asymmetry comes out as 0.00. Only Vzz is given as a value, and it shows only that the gradient is near zero, since in a metal so small a one may be mostly the k-mesh's noise.", "At Si the asymmetry comes out as 0.00. Only Vzz is given as a value, and it shows only that the gradient is near zero, since in a metal so small a one may be mostly the k-mesh's noise."]}, "run_times": {"this_property": ["r²SCAN single point with electric field gradients, 2 runs (12 atoms, spin-polarised): 54 s (1,600 k-points) and 58 s (675 k-points) on 16 vCPUs."]}}